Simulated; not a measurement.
{"series": "on α-cristobalite SiO₂(101) with 4.9 single silanols per nm²: SiL₄ binds at O–H and loses L as HL", "what_changes": "the ligand L", "about": "These values are gathered from the members' own records, and the series may have further members that aren't given here. A pair of members is compared in the methods that have both. The methods disagree on it if two put it in opposite orders, each by more than any stated margin, and it's otherwise too close to tell if one is within that margin. Signs are counted likewise. A percentage is null where the mean size is within the margin. Agreement between methods doesn't show that they're right.", "quantities": [{"quantity": "the barrier from the lowest earlier minimum on the surface to the saddle, in eV", "methods_and_checks": ["Plane-wave PAW DFT on slabs in VASP 6.6.1, with no zero-point terms. A learned potential proposed the structures, r²SCAN+rVV10 converged them, and any other method is a single point on those. This sort of step missed our check against measurements. Against 4 measured apparent activation energies, of silanes with silica's OH and of water with Al–CH₃, with zero-point terms added, r²SCAN+rVV10 was off by 0.27 eV on average (31% of their mean size), and too low in 2. On the same structures the error was 0.26 eV (30%) in HSE06-D3(BJ), 0.28 eV (33%) in rev-vdW-DF2, 0.48 eV (56%) in RPBE. Of 5 differences over 0.3 eV between those cases, r²SCAN+rVV10 had the right sign in 3, and was off by 0.45 eV (55%) on average. One reference was measured in supercritical CO₂, and one is our slope through two measured rates. No barrier of a metal precursor, or on a nitride, was checked. As a rough test of energies, one molecule's ligand exchanges in r²SCAN+rVV10 released this share of a whole cycle's measured heat, which includes the film's condensation: 72% for Al₂O₃. These checks, and any counts of repeated searches, are from calculations in our DFT code, another code. On our DFT code's structures for 81 cases, VASP's barriers and energies differed from that code's by a mean 0.016 eV in r²SCAN+rVV10 (1.4% of their mean size), by 0.009 eV or less in HSE06-D3(BJ) and RPBE (under 1%), and by 0.031 eV in rev-vdW-DF2 (3%). In the 38 quickest of 64 cases that were repeated whole, r²SCAN+rVV10's values differed by a median 0.013 eV (1%). But three of those searches ended with another path or site, and had values up to fourfold, or 1.5 eV, apart. RPBE has no dispersion term, so can put a state that dispersion binds, as it does a large adsorbed molecule, far too high. The methods' agreement is therefore also counted without it. A value “on a cluster” is a hybrid's on the slab, corrected to the named method on a cluster that is cut from it, and so isn't independent of that hybrid's."], "members": [{"member": "F", "r²SCAN+rVV10": 0.79, "CCSD(T) on a cluster": 1.0, "HSE06-D3(BJ)": 0.86, "rev-vdW-DF2": 0.77, "RPBE": 1.24, "ωB97M-V on a cluster": 0.88}, {"member": "I", "r²SCAN+rVV10": 1.09, "CCSD(T) on a cluster": 1.16, "HSE06-D3(BJ)": 1.1, "rev-vdW-DF2": 1.03, "RPBE": 1.23, "ωB97M-V on a cluster": 1.11}, {"member": "Me", "r²SCAN+rVV10": 1.8, "CCSD(T) on a cluster": 2.01, "HSE06-D3(BJ)": 1.91, "rev-vdW-DF2": 1.69, "RPBE": 2.07, "ωB97M-V on a cluster": 1.91}, {"member": "NCO", "note": "Its own record lists a doubt.", "r²SCAN+rVV10": 1.16, "HSE06-D3(BJ)": 1.2, "rev-vdW-DF2": 1.05, "RPBE": 1.46, "ωB97M-V on a cluster": 1.25}, {"member": "NMe₂", "r²SCAN+rVV10": 0.82, "HSE06-D3(BJ)": 0.92, "rev-vdW-DF2": 0.75, "RPBE": 1.09, "ωB97M-V on a cluster": 0.84}, {"member": "OMe", "note": "Its own record lists a doubt.", "r²SCAN+rVV10": 1.1, "HSE06-D3(BJ)": 1.22, "rev-vdW-DF2": 1.02, "RPBE": 1.58, "ωB97M-V on a cluster": 1.26}], "agreement": {"margin": 0.03, "all methods but CCSD(T) on a cluster and RPBE and ωB97M-V on a cluster": {"on_each_member's_sign": {"agree": 6, "disagree": 0}, "on_each_pair's_order": {"agree": 11, "disagree": 0, "too_close_to_tell": 4}}, "all methods": {"on_each_member's_sign": {"agree": 6, "disagree": 0}, "on_each_pair's_order": {"agree": 10, "disagree": 2, "too_close_to_tell": 3}}, "HSE06-D3(BJ) against r²SCAN+rVV10": {"on_each_member's_sign": {"agree": 6, "disagree": 0}, "on_each_pair's_order": {"agree": 12, "disagree": 0, "too_close_to_tell": 3}, "mean_difference": 0.075, "mean_absolute_difference_as_percent_of_the_mean_size": 6.7, "mean_absolute_difference_in_changes_between_members_as_percent_of_their_mean_size": 13.0}, "rev-vdW-DF2 against r²SCAN+rVV10": {"on_each_member's_sign": {"agree": 6, "disagree": 0}, "on_each_pair's_order": {"agree": 11, "disagree": 0, "too_close_to_tell": 4}, "mean_difference": -0.075, "mean_absolute_difference_as_percent_of_the_mean_size": 6.7, "mean_absolute_difference_in_changes_between_members_as_percent_of_their_mean_size": 10.0}, "RPBE against r²SCAN+rVV10": {"on_each_member's_sign": {"agree": 6, "disagree": 0}, "on_each_pair's_order": {"agree": 11, "disagree": 1, "too_close_to_tell": 3}, "mean_difference": 0.318, "mean_absolute_difference_as_percent_of_the_mean_size": 28.3, "mean_absolute_difference_in_changes_between_members_as_percent_of_their_mean_size": 37.3}, "ωB97M-V on a cluster against r²SCAN+rVV10": {"on_each_member's_sign": {"agree": 6, "disagree": 0}, "on_each_pair's_order": {"agree": 12, "disagree": 0, "too_close_to_tell": 3}, "mean_difference": 0.0817, "mean_absolute_difference_as_percent_of_the_mean_size": 7.2, "mean_absolute_difference_in_changes_between_members_as_percent_of_their_mean_size": 16.0}, "CCSD(T) on a cluster against r²SCAN+rVV10": {"on_each_member's_sign": {"agree": 3, "disagree": 0}, "on_each_pair's_order": {"agree": 3, "disagree": 0}, "mean_difference": 0.163, "mean_absolute_difference_as_percent_of_the_mean_size": 13.3, "mean_absolute_difference_in_changes_between_members_as_percent_of_their_mean_size": 13.9}}}, {"quantity": "the largest rise on the whole way from the reactants to the products, any desorption included, in eV", "methods_and_checks": ["Plane-wave PAW DFT on slabs in VASP 6.6.1, with no zero-point terms. A learned potential proposed the structures, r²SCAN+rVV10 converged them, and any other method is a single point on those. This sort of step missed our check against measurements. Against 4 measured apparent activation energies, of silanes with silica's OH and of water with Al–CH₃, with zero-point terms added, r²SCAN+rVV10 was off by 0.27 eV on average (31% of their mean size), and too low in 2. On the same structures the error was 0.26 eV (30%) in HSE06-D3(BJ), 0.28 eV (33%) in rev-vdW-DF2, 0.48 eV (56%) in RPBE. Of 5 differences over 0.3 eV between those cases, r²SCAN+rVV10 had the right sign in 3, and was off by 0.45 eV (55%) on average. One reference was measured in supercritical CO₂, and one is our slope through two measured rates. No barrier of a metal precursor, or on a nitride, was checked. As a rough test of energies, one molecule's ligand exchanges in r²SCAN+rVV10 released this share of a whole cycle's measured heat, which includes the film's condensation: 72% for Al₂O₃. These checks, and any counts of repeated searches, are from calculations in our DFT code, another code. On our DFT code's structures for 81 cases, VASP's barriers and energies differed from that code's by a mean 0.016 eV in r²SCAN+rVV10 (1.4% of their mean size), by 0.009 eV or less in HSE06-D3(BJ) and RPBE (under 1%), and by 0.031 eV in rev-vdW-DF2 (3%). In the 38 quickest of 64 cases that were repeated whole, r²SCAN+rVV10's values differed by a median 0.013 eV (1%). But three of those searches ended with another path or site, and had values up to fourfold, or 1.5 eV, apart. RPBE has no dispersion term, so can put a state that dispersion binds, as it does a large adsorbed molecule, far too high. The methods' agreement is therefore also counted without it. A value “on a cluster” is a hybrid's on the slab, corrected to the named method on a cluster that is cut from it, and so isn't independent of that hybrid's."], "members": [{"member": "F", "r²SCAN+rVV10": 0.79, "CCSD(T) on a cluster": 1.0, "HSE06-D3(BJ)": 0.86, "rev-vdW-DF2": 0.77, "RPBE": 1.31, "ωB97M-V on a cluster": 0.88}, {"member": "I", "r²SCAN+rVV10": 1.09, "CCSD(T) on a cluster": 1.16, "HSE06-D3(BJ)": 1.1, "rev-vdW-DF2": 1.03, "RPBE": 1.55, "ωB97M-V on a cluster": 1.11}, {"member": "Me", "r²SCAN+rVV10": 1.8, "CCSD(T) on a cluster": 2.01, "HSE06-D3(BJ)": 1.91, "rev-vdW-DF2": 1.69, "RPBE": 2.3, "ωB97M-V on a cluster": 1.91}, {"member": "NCO", "note": "Its own record lists a doubt.", "r²SCAN+rVV10": 1.16, "HSE06-D3(BJ)": 1.2, "rev-vdW-DF2": 1.05, "RPBE": 1.69, "ωB97M-V on a cluster": 1.25}, {"member": "NMe₂", "r²SCAN+rVV10": 0.82, "HSE06-D3(BJ)": 0.92, "rev-vdW-DF2": 0.75, "RPBE": 1.47, "ωB97M-V on a cluster": 0.84}, {"member": "OMe", "note": "Its own record lists a doubt.", "r²SCAN+rVV10": 1.1, "HSE06-D3(BJ)": 1.22, "rev-vdW-DF2": 1.02, "RPBE": 1.58, "ωB97M-V on a cluster": 1.26}], "agreement": {"margin": 0.03, "all methods but CCSD(T) on a cluster and RPBE and ωB97M-V on a cluster": {"on_each_member's_sign": {"agree": 6, "disagree": 0}, "on_each_pair's_order": {"agree": 11, "disagree": 0, "too_close_to_tell": 4}}, "all methods": {"on_each_member's_sign": {"agree": 6, "disagree": 0}, "on_each_pair's_order": {"agree": 11, "disagree": 1, "too_close_to_tell": 3}}, "HSE06-D3(BJ) against r²SCAN+rVV10": {"on_each_member's_sign": {"agree": 6, "disagree": 0}, "on_each_pair's_order": {"agree": 12, "disagree": 0, "too_close_to_tell": 3}, "mean_difference": 0.075, "mean_absolute_difference_as_percent_of_the_mean_size": 6.7, "mean_absolute_difference_in_changes_between_members_as_percent_of_their_mean_size": 13.0}, "rev-vdW-DF2 against r²SCAN+rVV10": {"on_each_member's_sign": {"agree": 6, "disagree": 0}, "on_each_pair's_order": {"agree": 11, "disagree": 0, "too_close_to_tell": 4}, "mean_difference": -0.075, "mean_absolute_difference_as_percent_of_the_mean_size": 6.7, "mean_absolute_difference_in_changes_between_members_as_percent_of_their_mean_size": 10.0}, "RPBE against r²SCAN+rVV10": {"on_each_member's_sign": {"agree": 6, "disagree": 0}, "on_each_pair's_order": {"agree": 13, "disagree": 0, "too_close_to_tell": 2}, "mean_difference": 0.523, "mean_absolute_difference_as_percent_of_the_mean_size": 46.4, "mean_absolute_difference_in_changes_between_members_as_percent_of_their_mean_size": 18.4}, "ωB97M-V on a cluster against r²SCAN+rVV10": {"on_each_member's_sign": {"agree": 6, "disagree": 0}, "on_each_pair's_order": {"agree": 12, "disagree": 0, "too_close_to_tell": 3}, "mean_difference": 0.0817, "mean_absolute_difference_as_percent_of_the_mean_size": 7.2, "mean_absolute_difference_in_changes_between_members_as_percent_of_their_mean_size": 16.0}, "CCSD(T) on a cluster against r²SCAN+rVV10": {"on_each_member's_sign": {"agree": 3, "disagree": 0}, "on_each_pair's_order": {"agree": 3, "disagree": 0}, "mean_difference": 0.163, "mean_absolute_difference_as_percent_of_the_mean_size": 13.3, "mean_absolute_difference_in_changes_between_members_as_percent_of_their_mean_size": 13.9}}}, {"quantity": "the saddle's energy from the gas, in eV", "methods_and_checks": ["Plane-wave PAW DFT on slabs in VASP 6.6.1, with no zero-point terms. A learned potential proposed the structures, r²SCAN+rVV10 converged them, and any other method is a single point on those. This sort of step missed our check against measurements. Against 4 measured apparent activation energies, of silanes with silica's OH and of water with Al–CH₃, with zero-point terms added, r²SCAN+rVV10 was off by 0.27 eV on average (31% of their mean size), and too low in 2. On the same structures the error was 0.26 eV (30%) in HSE06-D3(BJ), 0.28 eV (33%) in rev-vdW-DF2, 0.48 eV (56%) in RPBE. Of 5 differences over 0.3 eV between those cases, r²SCAN+rVV10 had the right sign in 3, and was off by 0.45 eV (55%) on average. One reference was measured in supercritical CO₂, and one is our slope through two measured rates. No barrier of a metal precursor, or on a nitride, was checked. As a rough test of energies, one molecule's ligand exchanges in r²SCAN+rVV10 released this share of a whole cycle's measured heat, which includes the film's condensation: 72% for Al₂O₃. These checks, and any counts of repeated searches, are from calculations in our DFT code, another code. On our DFT code's structures for 81 cases, VASP's barriers and energies differed from that code's by a mean 0.016 eV in r²SCAN+rVV10 (1.4% of their mean size), by 0.009 eV or less in HSE06-D3(BJ) and RPBE (under 1%), and by 0.031 eV in rev-vdW-DF2 (3%). In the 38 quickest of 64 cases that were repeated whole, r²SCAN+rVV10's values differed by a median 0.013 eV (1%). But three of those searches ended with another path or site, and had values up to fourfold, or 1.5 eV, apart. RPBE has no dispersion term, so can put a state that dispersion binds, as it does a large adsorbed molecule, far too high. The methods' agreement is therefore also counted without it. A value “on a cluster” is a hybrid's on the slab, corrected to the named method on a cluster that is cut from it, and so isn't independent of that hybrid's."], "members": [{"member": "F", "r²SCAN+rVV10": 0.44, "CCSD(T) on a cluster": 0.7, "HSE06-D3(BJ)": 0.54, "rev-vdW-DF2": 0.52, "RPBE": 1.31, "ωB97M-V on a cluster": 0.54}, {"member": "I", "r²SCAN+rVV10": 0.46, "CCSD(T) on a cluster": 0.32, "HSE06-D3(BJ)": 0.21, "rev-vdW-DF2": 0.43, "RPBE": 1.55, "ωB97M-V on a cluster": 0.24}, {"member": "Me", "r²SCAN+rVV10": 1.37, "CCSD(T) on a cluster": 1.55, "HSE06-D3(BJ)": 1.42, "rev-vdW-DF2": 1.3, "RPBE": 2.3, "ωB97M-V on a cluster": 1.44}, {"member": "NCO", "note": "Its own record lists a doubt.", "r²SCAN+rVV10": 0.26, "HSE06-D3(BJ)": 0.23, "rev-vdW-DF2": 0.32, "RPBE": 1.69, "ωB97M-V on a cluster": 0.31}, {"member": "NMe₂", "r²SCAN+rVV10": -0.19, "HSE06-D3(BJ)": -0.08, "rev-vdW-DF2": -0.15, "RPBE": 1.47, "ωB97M-V on a cluster": -0.18}, {"member": "OMe", "note": "Its own record lists a doubt.", "r²SCAN+rVV10": -0.03, "HSE06-D3(BJ)": 0.08, "rev-vdW-DF2": 0.0, "RPBE": 1.6, "ωB97M-V on a cluster": 0.12}], "agreement": {"margin": 0.03, "all methods but CCSD(T) on a cluster and RPBE and ωB97M-V on a cluster": {"on_each_member's_sign": {"agree": 5, "disagree": 0, "too_close_to_tell": 1}, "on_each_pair's_order": {"agree": 13, "disagree": 0, "too_close_to_tell": 2}}, "all methods": {"on_each_member's_sign": {"agree": 4, "disagree": 1, "too_close_to_tell": 1}, "on_each_pair's_order": {"agree": 9, "disagree": 6}}, "HSE06-D3(BJ) against r²SCAN+rVV10": {"on_each_member's_sign": {"agree": 5, "disagree": 0, "too_close_to_tell": 1}, "on_each_pair's_order": {"agree": 13, "disagree": 0, "too_close_to_tell": 2}, "mean_difference": 0.015, "mean_absolute_difference_as_percent_of_the_mean_size": 23.6, "mean_absolute_difference_in_changes_between_members_as_percent_of_their_mean_size": 24.0}, "rev-vdW-DF2 against r²SCAN+rVV10": {"on_each_member's_sign": {"agree": 5, "disagree": 0, "too_close_to_tell": 1}, "on_each_pair's_order": {"agree": 14, "disagree": 0, "too_close_to_tell": 1}, "mean_difference": 0.0183, "mean_absolute_difference_as_percent_of_the_mean_size": 11.3, "mean_absolute_difference_in_changes_between_members_as_percent_of_their_mean_size": 10.9}, "RPBE against r²SCAN+rVV10": {"on_each_member's_sign": {"agree": 4, "disagree": 1, "too_close_to_tell": 1}, "on_each_pair's_order": {"agree": 9, "disagree": 5, "too_close_to_tell": 1}, "mean_difference": 1.27, "mean_absolute_difference_as_percent_of_the_mean_size": 276.7, "mean_absolute_difference_in_changes_between_members_as_percent_of_their_mean_size": 67.6}, "ωB97M-V on a cluster against r²SCAN+rVV10": {"on_each_member's_sign": {"agree": 5, "disagree": 0, "too_close_to_tell": 1}, "on_each_pair's_order": {"agree": 13, "disagree": 1, "too_close_to_tell": 1}, "mean_difference": 0.0267, "mean_absolute_difference_as_percent_of_the_mean_size": 21.8, "mean_absolute_difference_in_changes_between_members_as_percent_of_their_mean_size": 22.6}, "CCSD(T) on a cluster against r²SCAN+rVV10": {"on_each_member's_sign": {"agree": 3, "disagree": 0}, "on_each_pair's_order": {"agree": 2, "disagree": 0, "too_close_to_tell": 1}, "mean_difference": 0.1, "mean_absolute_difference_as_percent_of_the_mean_size": 25.6, "mean_absolute_difference_in_changes_between_members_as_percent_of_their_mean_size": 43.0}}}, {"quantity": "the adsorption energy, in eV", "methods_and_checks": ["Plane-wave PAW DFT on slabs in VASP 6.6.1, with no zero-point terms. A learned potential proposed the structures, r²SCAN+rVV10 converged them, and any other method is a single point on those. This sort of step missed our check against measurements. Against 4 measured apparent activation energies, of silanes with silica's OH and of water with Al–CH₃, with zero-point terms added, r²SCAN+rVV10 was off by 0.27 eV on average (31% of their mean size), and too low in 2. On the same structures the error was 0.26 eV (30%) in HSE06-D3(BJ), 0.28 eV (33%) in rev-vdW-DF2, 0.48 eV (56%) in RPBE. Of 5 differences over 0.3 eV between those cases, r²SCAN+rVV10 had the right sign in 3, and was off by 0.45 eV (55%) on average. One reference was measured in supercritical CO₂, and one is our slope through two measured rates. No barrier of a metal precursor, or on a nitride, was checked. As a rough test of energies, one molecule's ligand exchanges in r²SCAN+rVV10 released this share of a whole cycle's measured heat, which includes the film's condensation: 72% for Al₂O₃. These checks, and any counts of repeated searches, are from calculations in our DFT code, another code. On our DFT code's structures for 81 cases, VASP's barriers and energies differed from that code's by a mean 0.016 eV in r²SCAN+rVV10 (1.4% of their mean size), by 0.009 eV or less in HSE06-D3(BJ) and RPBE (under 1%), and by 0.031 eV in rev-vdW-DF2 (3%). In the 38 quickest of 64 cases that were repeated whole, r²SCAN+rVV10's values differed by a median 0.013 eV (1%). But three of those searches ended with another path or site, and had values up to fourfold, or 1.5 eV, apart. RPBE has no dispersion term, so can put a state that dispersion binds, as it does a large adsorbed molecule, far too high. The methods' agreement is therefore also counted without it. A value “on a cluster” is a hybrid's on the slab, corrected to the named method on a cluster that is cut from it, and so isn't independent of that hybrid's."], "members": [{"member": "F", "r²SCAN+rVV10": -0.35, "CCSD(T) on a cluster": -0.31, "HSE06-D3(BJ)": -0.31, "rev-vdW-DF2": -0.25, "RPBE": 0.08, "ωB97M-V on a cluster": -0.34}, {"member": "I", "r²SCAN+rVV10": -0.64, "CCSD(T) on a cluster": -0.84, "HSE06-D3(BJ)": -0.89, "rev-vdW-DF2": -0.6, "RPBE": 0.32, "ωB97M-V on a cluster": -0.87}, {"member": "Me", "r²SCAN+rVV10": -0.43, "CCSD(T) on a cluster": -0.47, "HSE06-D3(BJ)": -0.49, "rev-vdW-DF2": -0.39, "RPBE": 0.23, "ωB97M-V on a cluster": -0.47}, {"member": "NCO", "note": "Its own record lists a doubt.", "r²SCAN+rVV10": -0.9, "HSE06-D3(BJ)": -0.96, "rev-vdW-DF2": -0.73, "RPBE": 0.23, "ωB97M-V on a cluster": -0.95}, {"member": "NMe₂", "r²SCAN+rVV10": -1.02, "HSE06-D3(BJ)": -1.0, "rev-vdW-DF2": -0.9, "RPBE": 0.37, "ωB97M-V on a cluster": -1.02}, {"member": "OMe", "note": "Its own record lists a doubt.", "r²SCAN+rVV10": -1.12, "HSE06-D3(BJ)": -1.14, "rev-vdW-DF2": -1.02, "RPBE": 0.02, "ωB97M-V on a cluster": -1.14}], "agreement": {"margin": 0.03, "all methods but CCSD(T) on a cluster and RPBE and ωB97M-V on a cluster": {"on_each_member's_sign": {"agree": 6, "disagree": 0}, "on_each_pair's_order": {"agree": 15, "disagree": 0}}, "all methods": {"on_each_member's_sign": {"agree": 0, "disagree": 5, "too_close_to_tell": 1}, "on_each_pair's_order": {"agree": 6, "disagree": 8, "too_close_to_tell": 1}}, "HSE06-D3(BJ) against r²SCAN+rVV10": {"on_each_member's_sign": {"agree": 6, "disagree": 0}, "on_each_pair's_order": {"agree": 15, "disagree": 0}, "mean_difference": -0.055, "mean_absolute_difference_as_percent_of_the_mean_size": 10.1, "mean_absolute_difference_in_changes_between_members_as_percent_of_their_mean_size": 29.4}, "rev-vdW-DF2 against r²SCAN+rVV10": {"on_each_member's_sign": {"agree": 6, "disagree": 0}, "on_each_pair's_order": {"agree": 15, "disagree": 0}, "mean_difference": 0.095, "mean_absolute_difference_as_percent_of_the_mean_size": 12.8, "mean_absolute_difference_in_changes_between_members_as_percent_of_their_mean_size": 15.1}, "RPBE against r²SCAN+rVV10": {"on_each_member's_sign": {"agree": 0, "disagree": 5, "too_close_to_tell": 1}, "on_each_pair's_order": {"agree": 6, "disagree": 8, "too_close_to_tell": 1}, "mean_difference": 0.952, "mean_absolute_difference_as_percent_of_the_mean_size": 128.0, "mean_absolute_difference_in_changes_between_members_as_percent_of_their_mean_size": 109.0}, "ωB97M-V on a cluster against r²SCAN+rVV10": {"on_each_member's_sign": {"agree": 6, "disagree": 0}, "on_each_pair's_order": {"agree": 15, "disagree": 0}, "mean_difference": -0.055, "mean_absolute_difference_as_percent_of_the_mean_size": 7.8, "mean_absolute_difference_in_changes_between_members_as_percent_of_their_mean_size": 23.3}, "CCSD(T) on a cluster against r²SCAN+rVV10": {"on_each_member's_sign": {"agree": 3, "disagree": 0}, "on_each_pair's_order": {"agree": 3, "disagree": 0}, "mean_difference": -0.0667, "mean_absolute_difference_as_percent_of_the_mean_size": 19.7, "mean_absolute_difference_in_changes_between_members_as_percent_of_their_mean_size": 82.8}}}, {"quantity": "the reaction energy, in eV", "methods_and_checks": ["Plane-wave PAW DFT on slabs in VASP 6.6.1, with no zero-point terms. A learned potential proposed the structures, r²SCAN+rVV10 converged them, and any other method is a single point on those. This sort of step missed our check against measurements. Against 4 measured apparent activation energies, of silanes with silica's OH and of water with Al–CH₃, with zero-point terms added, r²SCAN+rVV10 was off by 0.27 eV on average (31% of their mean size), and too low in 2. On the same structures the error was 0.26 eV (30%) in HSE06-D3(BJ), 0.28 eV (33%) in rev-vdW-DF2, 0.48 eV (56%) in RPBE. Of 5 differences over 0.3 eV between those cases, r²SCAN+rVV10 had the right sign in 3, and was off by 0.45 eV (55%) on average. One reference was measured in supercritical CO₂, and one is our slope through two measured rates. No barrier of a metal precursor, or on a nitride, was checked. As a rough test of energies, one molecule's ligand exchanges in r²SCAN+rVV10 released this share of a whole cycle's measured heat, which includes the film's condensation: 72% for Al₂O₃. These checks, and any counts of repeated searches, are from calculations in our DFT code, another code. On our DFT code's structures for 81 cases, VASP's barriers and energies differed from that code's by a mean 0.016 eV in r²SCAN+rVV10 (1.4% of their mean size), by 0.009 eV or less in HSE06-D3(BJ) and RPBE (under 1%), and by 0.031 eV in rev-vdW-DF2 (3%). In the 38 quickest of 64 cases that were repeated whole, r²SCAN+rVV10's values differed by a median 0.013 eV (1%). But three of those searches ended with another path or site, and had values up to fourfold, or 1.5 eV, apart. RPBE has no dispersion term, so can put a state that dispersion binds, as it does a large adsorbed molecule, far too high. The methods' agreement is therefore also counted without it. A value “on a cluster” is a hybrid's on the slab, corrected to the named method on a cluster that is cut from it, and so isn't independent of that hybrid's."], "members": [{"member": "F", "r²SCAN+rVV10": 0.03, "HSE06-D3(BJ)": -0.05, "rev-vdW-DF2": 0.07, "RPBE": 0.25}, {"member": "I", "note": "In RPBE another of its products lies lower.", "r²SCAN+rVV10": -0.68, "HSE06-D3(BJ)": -0.81, "rev-vdW-DF2": -0.59, "RPBE": 0.08}, {"member": "Me", "r²SCAN+rVV10": -1.58, "CCSD(T) on a cluster": -1.69, "HSE06-D3(BJ)": -1.6, "rev-vdW-DF2": -1.48, "RPBE": -1.0, "ωB97M-V on a cluster": -1.67}, {"member": "NCO", "note": "Its own record lists a doubt.", "r²SCAN+rVV10": -0.87, "HSE06-D3(BJ)": -0.94, "rev-vdW-DF2": -0.74, "RPBE": -0.09}, {"member": "NMe₂", "note": "In RPBE another of its products lies lower.", "r²SCAN+rVV10": -1.41, "HSE06-D3(BJ)": -1.43, "rev-vdW-DF2": -1.28, "RPBE": -0.38}, {"member": "OMe", "note": "Its own record lists a doubt.", "r²SCAN+rVV10": -0.87, "HSE06-D3(BJ)": -0.97, "rev-vdW-DF2": -0.8, "RPBE": -0.2}], "agreement": {"margin": 0.03, "all methods but RPBE and CCSD(T) on a cluster and ωB97M-V on a cluster": {"on_each_member's_sign": {"agree": 5, "disagree": 1}, "on_each_pair's_order": {"agree": 14, "disagree": 0, "too_close_to_tell": 1}}, "all methods": {"on_each_member's_sign": {"agree": 4, "disagree": 2}, "on_each_pair's_order": {"agree": 14, "disagree": 0, "too_close_to_tell": 1}}, "HSE06-D3(BJ) against r²SCAN+rVV10": {"on_each_member's_sign": {"agree": 5, "disagree": 0, "too_close_to_tell": 1}, "on_each_pair's_order": {"agree": 14, "disagree": 0, "too_close_to_tell": 1}, "mean_difference": -0.07, "mean_absolute_difference_as_percent_of_the_mean_size": 7.7, "mean_absolute_difference_in_changes_between_members_as_percent_of_their_mean_size": 7.8}, "rev-vdW-DF2 against r²SCAN+rVV10": {"on_each_member's_sign": {"agree": 5, "disagree": 0, "too_close_to_tell": 1}, "on_each_pair's_order": {"agree": 14, "disagree": 0, "too_close_to_tell": 1}, "mean_difference": 0.0933, "mean_absolute_difference_as_percent_of_the_mean_size": 10.3, "mean_absolute_difference_in_changes_between_members_as_percent_of_their_mean_size": 6.2}, "RPBE against r²SCAN+rVV10": {"on_each_member's_sign": {"agree": 4, "disagree": 1, "too_close_to_tell": 1}, "on_each_pair's_order": {"agree": 14, "disagree": 0, "too_close_to_tell": 1}, "mean_difference": 0.673, "mean_absolute_difference_as_percent_of_the_mean_size": 74.3, "mean_absolute_difference_in_changes_between_members_as_percent_of_their_mean_size": 46.3}}}]}